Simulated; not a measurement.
{"formula": "FrMgCoF6", "space_group": "Imma", "property": "Bader charges", "method": {"name": "r²SCAN+U (U = 2.3 eV on Co), with Bader's analysis of the density", "program": "our DFT code", "known_error": "In our tests on over 100 crystals, our DFT code's and VASP's mean charges of an element differed by 0.01 e in the median, and by about 0.3 e at most, in perchlorates, where our DFT code's match a calculation with all the electrons."}, "notes": ["Sites are numbered by element in the order of the structure's list, and are given only where an element's atoms differ by 0.05 e or more.", "A Bader charge is not an oxidation state: in a salt it's usually smaller, and in an alloy it also counts how the atoms share the space.", "Our own script averages the atoms' charges, and gives any maximum of the density on a bond between two like atoms of a non-metal or metalloid to those atoms.", "The values leave out spin–orbit coupling.", "The remaining notes are on the crystal's structure and ground state.", "Nearly all the compounds of Fr from which the hull is built are copies of like elements' compounds, so a missing competing phase is likelier than usual.", "In our tests on five chlorides and bromides, the gap in r²SCAN with a U was up to 1.5 eV too narrow. We have tested no fluoride, whose gap may be several eV too narrow.", "r²SCAN+U can choose the wrong magnetic order, or give one to a crystal that really has none."], "structure": {"cell": {"a": 7.357, "b": 7.284, "c": 10.258}, "sites": [["Fr", "4e", 0, 0.25, 0.6311], ["Mg", "4a", 0, 0, 0], ["Co", "4c", 0.25, 0.25, 0.25], ["F", "4e", 0, 0.25, 0.3162], ["F", "4e", 0, 0.25, 0.9347], ["F", "16j", 0.1949, 0.0617, 0.1293]], "relaxed_in": "r²SCAN+U (U = 2.3 eV on Co)", "starting_structure": "a guess, made by putting other elements into another crystal's structure, with its cell estimated from like compounds, by learned potentials and a fit to DFT's volumes"}, "values": {"mean_charges_e": {"Fr": 0.96, "Mg": 1.8, "Co": 2.02, "F": -0.8}, "charges_of_unlike_sites_e": {"F1": -0.74, "F2": -0.89, "F3": -0.78}, "mean_basin_volumes_Å3": {"Fr": 39.7, "Mg": 4.4, "Co": 7.1, "F": 14.4}}, "ground_state": {"method": "r²SCAN+U", "program": "our DFT code", "energy_above_hull_meV_per_atom": 0, "magnetic_order": "antiferromagnetic"}, "run_times": {"this_property": ["Our DFT code, r²SCAN+U single point with Bader charges (18 atoms, 5×5×5 k-mesh, spin-polarised): 19 s on 16 vCPUs (AMD EPYC)."]}}